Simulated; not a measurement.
{"formula": "HfPd9In2", "space_group": "P4/mmm", "property": "Bader charges", "method": {"name": "r²SCAN, with Bader's analysis of the density", "program": "our DFT code", "known_error": "In our tests on over 100 crystals, our DFT code's and VASP's mean charges of an element differed by 0.01 e in the median, and by about 0.3 e at most, in perchlorates, where our DFT code's match a calculation with all the electrons."}, "notes": ["Sites are numbered by element in the order of the structure's list, and are given only where an element's atoms differ by 0.05 e or more.", "A Bader charge is not an oxidation state: in a salt it's usually smaller, and in an alloy it also counts how the atoms share the space.", "Our own script averages the atoms' charges, and gives any maximum of the density on a bond between two like atoms of a non-metal or metalloid to those atoms.", "Electrons between the atoms, as in an electride, count as an atom's unless the density has a maximum there.", "The values leave out spin–orbit coupling."], "values": {"mean_charges_e": {"Hf": 1.87, "Pd": -0.39, "In": 0.83}, "charges_of_unlike_sites_e": {"Pd1": -0.54, "Pd2": -0.29, "Pd3": -0.31, "Pd4": -0.45}, "mean_basin_volumes_Å3": {"Hf": 12.2, "Pd": 16.6, "In": 14.8}}, "structure": {"cell": {"a": 3.99, "c": 12.012}, "sites": [["Hf", "1a", 0, 0, 0], ["Pd", "1c", 0.5, 0.5, 0], ["Pd", "2e", 0, 0.5, 0.5], ["Pd", "2h", 0.5, 0.5, 0.3304], ["Pd", "4i", 0, 0.5, 0.1627], ["In", "2g", 0, 0, 0.3353]], "relaxed_in": "r²SCAN", "starting_structure": "a calculated one from the Alexandria database"}, "ground_state": {"method": "r²SCAN", "program": "our DFT code", "energy_above_hull_meV_per_atom": 12, "magnetic_order": "none"}, "run_times": {"this_property": ["Our DFT code, r²SCAN single point with Bader charges (12 atoms, 486 k-points): 41 s on 4 vCPUs (AMD EPYC)."]}}